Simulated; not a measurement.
{"formula": "VRhIrZn", "space_group": "Pmm2", "property": "relaxed structure and formation energy", "method": {"name": "r²SCAN", "program": "dft", "known_error": "On magnetic metals in our tests, it missed measured formation enthalpies by 0.08 eV per atom and volumes by 2% on average. Its competing phases and elements may have used any of our builds. Put on one zero, their energies agreed within 0.13 meV per atom in nine of ten, but about one magnetic run in fifty ended in another state."}, "notes": ["A learned potential took the relaxation's first steps, and DFT finished it. No distortion of lower symmetry was looked for, except any that an order of spins or orbitals brings, so the crystal may be unstable against one.", "The values with spin–orbit coupling rest on a further run, with no atom moved and the spins started along c. All the others leave it out.", "The hull is built from a list of measured and predicted phases of these elements, in the same method. Most of those were relaxed by a learned potential and then loosely by DFT, which in a few left the potential's cell as it was.", "In our tests the cohesive energies of 22 transition metals missed by 0.4 eV per atom on average, and a compound carries its elements' errors in proportion.", "The states at the Fermi level are averaged over about 0.1 eV.", "A label such as Rh1 counts that element's sites, in the structure's order.", "The formation energy is relative to bcc V, fcc Rh, fcc Ir and hcp Zn.", "Our list of phases has no other structure of this formula, so none was compared.", "r²SCAN can give a metal moments that are too large, or that the real one lacks, and can choose the wrong order."], "caution": "Some of these results are doubtful; see the notes after them.", "structure": {"cell": {"a": 2.916, "b": 5.892, "c": 6.302}, "sites": [["V", "2g", 0, 0.2247, 0], ["Rh", "1c", 0.5, 0, 0.2667], ["Rh", "1d", 0.5, 0.5, 0.2278], ["Ir", "1c", 0.5, 0, 0.7379], ["Ir", "1d", 0.5, 0.5, 0.7727], ["Zn", "2g", 0, 0.2698, 0.4961]], "relaxed_in": "r²SCAN", "before_relaxation": {"source": "a calculated one from the Alexandria database", "space_group": "P4mm", "cell": {"a": 2.873, "c": 6.756}, "sites": [["V", "1a", 0, 0, 0], ["Rh", "1b", 0.5, 0.5, 0.2443], ["Ir", "1b", 0.5, 0.5, 0.7603], ["Zn", "1a", 0, 0, 0.4981]]}}, "values": {"formation_energy_eV_per_atom": -0.486, "energy_above_hull_meV_per_atom": 56, "cohesive_energy_eV_per_atom": 5.16, "band_gap_eV": 0.0, "states_at_fermi_level_per_eV_per_atom": 0.47, "unenhanced_sommerfeld_coefficient_mJ_per_K2_per_mol_of_atoms": 1.1, "density_g_per_cm3": 12.62, "volume_Å3_per_atom": 13.54, "magnetic_order": "ferromagnetic", "kind_of_order_is_decided_in_this_method": false, "net_moment_μB_per_formula_unit": 0.95, "formation_energy_with_spin_orbit_eV_per_atom": -0.478, "band_gap_with_spin_orbit_eV": 0.0, "states_at_fermi_level_with_spin_orbit_per_eV_per_atom": 0.48, "dimensions_of_bonding": 3, "is_polar": true, "nearest_neighbours_Å": {"V–Ir": 2.57, "V–Rh": 2.59, "Rh–Zn": 2.6}, "neighbours": {"V": "4 Ir (2 at 2.57 and 2 at 2.61 Å), 4 Rh (2 at 2.59 and 2 at 2.61 Å), 4 V (1 at 2.65, 2 at 2.92 and 1 at 3.24 Å) and 2 Zn at 3.14 and 3.19 Å", "Rh1": "4 V at 2.59 Å, 4 Zn at 2.60 Å, 4 Rh (2 at 2.92 and 2 at 2.96 Å) and 1 Ir at 2.97 Å", "Rh2": "4 V at 2.61 Å, 4 Zn at 2.61 Å, 1 Ir at 2.87 Å and 4 Rh (2 at 2.92 and 2 at 2.96 Å)", "Ir1": "4 V at 2.57 Å, 4 Zn at 2.64 Å, 4 Ir (2 at 2.92 and 2 at 2.95 Å) and 1 Rh at 2.97 Å", "Ir2": "4 V at 2.61 Å, 4 Zn at 2.65 Å, 1 Rh at 2.87 Å and 4 Ir (2 at 2.92 and 2 at 2.95 Å)", "Zn": "4 Rh (2 at 2.60 and 2 at 2.61 Å), 4 Ir (2 at 2.64 and 2 at 2.65 Å) and 3 Zn (1 at 2.71 and 2 at 2.92 Å)"}, "lowest_mixture_of_other_formulas": [{"formula": "VRh6Zn5", "space_group": "Cmmm", "share_of_atoms": 0.429, "formation_energy_eV_per_atom": -0.51, "structure_is_from": "Alexandria"}, {"formula": "VIr", "space_group": "Cmmm", "share_of_atoms": 0.393, "formation_energy_eV_per_atom": -0.605, "structure_is_from": "the Materials Project"}, {"formula": "RhZn2", "space_group": "Cmcm", "share_of_atoms": 0.107, "formation_energy_eV_per_atom": -0.428, "structure_is_from": "Alexandria"}, {"formula": "VIr3", "space_group": "P6_3/mmc", "share_of_atoms": 0.071, "formation_energy_eV_per_atom": -0.554, "structure_is_from": "the Materials Project"}], "energy_above_that_mixture_meV_per_atom": 56}, "notes_on_the_results": {"notes": ["The crystal's relaxation began in space group P4mm with 4 atoms in the primitive cell, and didn't keep that symmetry.", "The VIr₃ in the mixture lies 19 meV per atom below a measured form, which is in space group Pm-3m (COD 1538096).", "The magnetic order is undecided, since the lowest states are too close to rank with confidence."]}, "run_times": {"relaxation_and_ground_state": ["The learned potential PET-OMat, first guess at the structure, which DFT may not use (4 atoms): 8 s on 4 vCPUs (AMD EPYC).", "r²SCAN single point, 17 runs: from 6 s (4 atoms, 784 k-points, light settings) to 49 s (8 atoms, 400 k-points, spin-polarised, light settings) on 4 vCPUs, summing to 5.0 min.", "r²SCAN single point, 9 runs (spin-polarised): from 12 s (16 atoms, 216 k-points, light settings) to 90 s (16 atoms, 1,152 k-points) on 16 vCPUs (AMD EPYC), summing to 4.8 min.", "r²SCAN relaxation (4 atoms, 648 k-points, spin-polarised, 6 steps): 20 s on 4 vCPUs (AMD EPYC).", "r²SCAN relaxation, 11 runs (spin-polarised): from 12 s (8 atoms, 324 k-points, 6 steps) to 3.4 min (16 atoms, 168 k-points, 11 steps) on 16 vCPUs, summing to 13 min.", "r²SCAN single point, 5 runs (8 atoms, spin-polarised, light settings): from 38 s (384 k-points) to 2.2 min (400 k-points) on 4 vCPUs, summing to 6.0 min.", "r²SCAN single point with band energies (8 atoms, 882 k-points, bands at 328 k-points, spin-polarised): 22 s on 16 vCPUs (AMD EPYC).", "r²SCAN single point with density of states (8 atoms, 250 k-points, 2,000-point k-mesh for the density of states, spin-polarised): 21 s on 16 vCPUs (AMD EPYC).", "r²SCAN+SOC single point with density of states (8 atoms, 250 k-points, 2,000-point k-mesh for the density of states): 44 s on 16 vCPUs (AMD EPYC).", "Together these used 5.9 vCPU-hours."]}}